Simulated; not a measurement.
{"formula": "CaLa2Se4", "space_group": "Fd-3m", "property": "refractive index and optical absorption", "method": {"name": "r²SCAN+rVV10 by independent particles, moved to HSE06's gap, without excitons, local fields, phonons or spin–orbit coupling", "program": "dft", "known_error": "In our tests on 54 crystals with direct gaps over 1.2 eV, it missed the refractive index measured below the gap by 3% on average, while Abbe numbers were about a quarter too high, and absorption near the edge was often only half the measured."}, "notes": ["r²SCAN+rVV10 misplaces the f levels of La, so the transitions from or to them are unreliable.", "The onsets share the error of HSE06's gap. In our tests on 150 semiconductors to which it gave 1 to 4 eV, HSE06 missed the measured gap by 0.3 eV on average, and was up to about 1 eV too narrow in ionic ones.", "The remaining notes are on the crystal's structure and ground state.", "The gap in r²SCAN+rVV10 is typically 20 to 30% too narrow, by our tests."], "caution": "Some of these results are doubtful; see the notes after them.", "structure": {"origin_choice": 2, "cell": {"a": 12.397}, "sites": [["La", "16c", 0, 0, 0], ["Ca", "8b", 0.375, 0.375, 0.375], ["Se", "32e", 0.2423, 0.2423, 0.2423]], "relaxed_in": "r²SCAN+rVV10", "starting_structure": "a guess, made by putting other elements into a known structure and scaling its cell"}, "values": {"refractive_index_at_long_wavelengths": 2.28, "electronic_permittivity": 5.19, "refractive_index_at_589_nm": 2.43, "abbe_number": 11, "onset_of_direct_absorption_at_1_per_μm_eV": 3.23, "onset_above_band_gap_eV": 0.18, "onset_of_direct_absorption_at_10_per_μm_eV": 3.37, "direct_absorption_at_589_nm_per_μm": 0, "efficiency_of_an_ideal_solar_cell_0.5_μm_thick_by_direct_absorption_percent": 2.9}, "ground_state": {"method": "r²SCAN+rVV10", "program": "dft", "energy_above_hull_meV_per_atom": 149, "magnetic_order": "none"}, "notes_on_the_results": {"notes": ["Every transition is moved up by 0.43 eV, which makes the least direct gap 3.06 eV, as in HSE06. That is also its band gap, to within 0.02 eV.", "The transition across r²SCAN+rVV10's least direct gap, at Γ, is weak: its Kane energy 2|p|²/m is 0.24 eV, as a mean over polarisations. Several states lie at each end, and the Kane energy is summed over those at one end. The first transition at that point whose mean Kane energy is 1 eV or more lies 0.22 eV higher.", "Up to 10 eV, the mean ε₂, smoothed by 0.1 eV, has peaks of 6.7 at 4.5 eV, 8.5 at 6.6 eV and 6.7 at 7.4 eV.", "Sunlight (AM1.5G) offers 1.6 mA/cm² above the band gap of 3.05 eV, of which a film 500 nm thick on a mirror, with no reflection at its front, absorbs 1.2. With only the radiative loss of a perfect absorber with that gap, a film's efficiency would be 2.9%.", "Spin–orbit coupling, which is left out, narrows the band gap by 0.07 eV, and may move the onsets by as much.", "The remaining notes are on the crystal's structure and ground state.", "Another structure of this formula, one built by analogy with a form of SrLa₂Se₄, in space group I-42d, lies 143 meV per atom below the crystal."]}, "run_times": {"this_property": ["HSE06 single point with band energies (14 atoms, 3×3×3 k-mesh, bands at 4 k-points): 24 s on 16 vCPUs (AMD EPYC).", "r²SCAN+rVV10 single point with independent-particle optics (14 atoms, 4×4×4 k-mesh, 236 bands, k·p interpolation between the k-points): 65 s on 4 vCPUs (AMD EPYC).", "r²SCAN+rVV10 single point with independent-particle optics (14 atoms, 4×4×4 k-mesh, 1 k-point for the optics, 92 empty bands): 30 s on 4 vCPUs (AMD EPYC).", "Together these used 13 vCPU-minutes."]}}